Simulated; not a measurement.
{"formula": "NdTa7O19", "space_group": "P-6c2", "property": "effective masses", "method": {"name": "r²SCAN without spin–orbit coupling or phonons, as the bare bands' conductivity masses, averaged over each edge's carriers at 300 K", "program": "Our DFT code and BoltzTraP2 26.3.1"}, "notes": ["A carrier's mass is the harmonic mean over directions.", "The distance to the next band is the least at one k-point, among the states within 0.1 eV of the edge.", "Spin–orbit coupling on its heavy atoms can change the masses markedly.", "Real 4f levels, which are left out, can lie within the gap, and then take the place of a band edge.", "The remaining notes are on the crystal's structure and ground state.", "Nd is calculated as trivalent, with its 4f electrons held in the core, so their moment and levels are left out. Its PAW file is pslibrary's, regenerated with an added f projector that was set by agreement with VASP.", "The gap in r²SCAN is usually too narrow, but the 4f levels that are left out, above all Pr's and Tb's, can really lie inside a wide gap, and make the real one narrower still.", "With spin–orbit coupling a gap in r²SCAN is usually too narrow, so it needn't be nearer the real one than the gap without.", "The ground state's values with spin–orbit coupling are our DFT code's without it, plus the changes that VASP finds in r²SCAN, since our DFT code can't add it with our PAW files that hold 4f electrons in the core."], "caution": "Some of these results are doubtful; see the notes after them.", "values": {"electron_mass_mₑ": 2.5, "electron_masses_by_direction_mₑ": {"in the ab plane": 5.7, "along c": 1.2}, "electron_density_of_states_mass_mₑ": 6.7, "effective_density_of_conduction_states_at_300_K_per_cm3": 4.3e+20, "conduction_bottom_at": "K", "distance_to_the_next_conduction_band_eV": 0.0, "hole_mass_mₑ": 10, "hole_masses_by_direction_mₑ": {"in the ab plane": 13, "along c": 7.4}, "hole_density_of_states_mass_mₑ": 9.6, "effective_density_of_valence_states_at_300_K_per_cm3": 7.4e+20, "valence_top_at": "K", "distance_to_the_next_valence_band_eV": 0.0}, "structure": {"cell": {"a": 6.232, "c": 19.981}, "sites": [["Nd", "2a", 0, 0, 0], ["Ta", "2c", "1/3", "2/3", 0], ["Ta", "12l", 0.0266, 0.3345, 0.1561], ["O", "4g", 0, 0, 0.1319], ["O", "4h", "1/3", "2/3", 0.1677], ["O", "6k", 0.0431, 0.2896, 0.25], ["O", "12l", 0.0976, 0.3855, 0.057], ["O", "12l", 0.4205, 0.0874, 0.6536]], "relaxed_in": "r²SCAN", "starting_structure": "a measured one from the Crystallography Open Database"}, "ground_state": {"method": "r²SCAN", "program": "our DFT code", "energy_above_hull_meV_per_atom": 0, "magnetic_order_without_4f_moments": "none"}, "notes_on_the_results": {"notes": ["The remaining notes are on the crystal's structure and ground state.", "Learned potentials relaxed some other structures of this formula and put them higher, and DFT didn't calculate them, so one may still be lower.", "The ground state's band edges weren't searched for again with spin–orbit coupling, so its gap with that may be too wide."], "on_the_method": {"known_error": "We have no test on bands as narrow as its holes', whose masses depend strongly on the functional, and whose real carriers often hop as small polarons."}}, "run_times": {"this_property": ["Our DFT code, r²SCAN single point with band energies, 7 runs (54 atoms, 32 k-points): from 12 s (bands at 1 k-point) to 4.7 min (bands at 320 k-points) on 16 vCPUs (AMD EPYC), summing to 13 min.", "BoltzTraP2, band interpolation and Boltzmann transport (54 atoms, 22 bands, 196 irreducible k-points): 25 s on 4 vCPUs (AMD EPYC).", "Together these used 3.5 vCPU-hours."]}}